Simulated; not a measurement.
{"formula": "CaYPd4", "space_group": "F-43m", "property": "Bader charges", "method": {"name": "r²SCAN, with Bader's analysis of the density", "program": "our DFT code", "known_error": "In our tests on over 100 crystals, our DFT code's and VASP's mean charges of an element differed by 0.01 e in the median, and by about 0.3 e at most, in perchlorates, where our DFT code's match a calculation with all the electrons."}, "notes": ["A Bader charge is not an oxidation state: in a salt it's usually smaller, and in an alloy it also counts how the atoms share the space.", "Our own script averages the atoms' charges, and gives any maximum of the density on a bond between two like atoms of a non-metal or metalloid to those atoms.", "Electrons between the atoms, as in an electride, count as an atom's unless the density has a maximum there."], "structure": {"cell": {"a": 7.656}, "sites": [["Ca", "4a", 0, 0, 0], ["Y", "4c", 0.25, 0.25, 0.25], ["Pd", "16e", 0.625, 0.625, 0.625]], "relaxed_in": "r²SCAN", "starting_structure": "a calculated one from the Alexandria database"}, "values": {"mean_charges_e": {"Ca": 1.34, "Y": 1.69, "Pd": -0.76}, "mean_basin_volumes_Å3": {"Ca": 13.2, "Y": 16.2, "Pd": 20.7}}, "ground_state": {"method": "r²SCAN", "program": "our DFT code", "energy_above_hull_meV_per_atom": 54, "magnetic_order": "none"}, "run_times": {"this_property": ["Our DFT code, r²SCAN single point with Bader charges (6 atoms, 9×9×9 k-mesh): 12 s on 4 vCPUs (AMD EPYC)."]}}